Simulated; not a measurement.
{"subject": "A step of wet etching: the Ge–H bond of GeH₂(GeH₃)–H, attacked in water by HF₂⁻ with NH₄⁺, with 3 further water molecules", "context": "The cluster is a free molecule that stands for one site of germanium, with no lattice to hold it. The etchant is met in buffered HF. Clusters and etchants are crossed systematically, so this needn't be a workable etch, and one step's rate isn't a film's etch rate.", "cluster_smiles": "[GeH3][GeH2:1][H:2]", "etchant_smiles": "[F-:3].F.[NH4+]", "numbered_atoms": "1 is the centre, 2 leaves it, and 3 or an atom like it attacks. Protons on N, O, S and halogens are free to move, so the names are of the starting forms.", "total_charge": 0, "method": {"search": "A learned potential (OrbMol-v2), with a correction for the solvent that we fitted to DFT, searched at random for the complexes, intermediates and saddles, with protons passing directly or by way of the other molecules. It kept only paths on which the named etchant breaks the named bond, though a water may bind the centre too, and which leave the cluster's other bonds whole. So an attack by another of the molecules, on another bond or on a capping group may be faster. Most of that search ran on a quicker network that we taught to copy the potential, which then refined the lowest. All structures are closed shells, so no path by way of radicals, or of the solid's own electrons and holes, was searched.", "structures_and_vibrations": "B3LYP-D4 in PySCF, in a C-PCM continuum of water with SMD's radii (but at least 2 Å for metals), then converged the lowest candidates, followed each saddle downhill to both its ends by relaxations in short steps, and gave the vibrations, by differences of its forces. Its basis is def2-SVP on H to F, and def2-TZVP on heavier atoms without the main groups' f functions, with diffuse functions on N, chalcogens and halogens. Every structure, vibration and energy here is from DFT or beyond. ", "energies": "Final energies are single points by PySCF, in the def2-TZVPD basis with density fitting, in SMD's continuum of water at 25 °C, with SMD18's radii for Br and I and at least 2 Å for each metal. Elements past Kr have def2's scalar-relativistic core potentials, and there is no other relativity, no spin–orbit coupling and no counterpoise correction. The second continuum is C-PCM, with 1.2 times the van der Waals radii (1.32 Å for H, and at least 2.4 Å for metals) and no surface tensions. The values in a vacuum are on the same structures. There most ions with two or more negative charges don't bind their last electrons, which only the basis holds in. CCSD(T) is a composite estimate of its basis limit in a vacuum, with ωB97M-V's solvation energy added: Hartree–Fock in quadruple zeta, MP2's correlation extrapolated from triple and quadruple zeta (both by PySCF), and Psi4's DLPNO-CCSD(T) less its local MP2 in triple zeta, with its normal cut-offs, but for a tight one on pairs and looser ones on triples. The bases are jun-cc-pV(n+d)Z for H, B to F and Al to Cl, cc-pwCVnZ for the d block, and aug-cc-pwCVnZ less its highest diffuse shell for the heavier p block, with core potentials from Cu on. The d block's outer cores and the heavier p block's d shells are correlated, and other cores are frozen. On 14 small reactions of ours, the local approximation was 0.014 eV (0.6% of their mean size) from canonical CCSD(T) on average, and at most 0.04 eV (3%), and bound every complex a little too weakly.", "charges_and_bond_orders": "Charges, Wiberg's bond orders (both in intrinsic atomic orbitals) and frontier levels are ωB97M-V's in SMD. Atoms are numbered by their lines in that point's own structure, and angles are in degrees.", "free_energies": "A free energy adds to each method's energy the zero-point and thermal terms of a rigid rotor and harmonic oscillator, with Grimme's free-rotor entropy for soft modes, at 1 mol/L. Each state is the lowest arrangement that was found for it, with no symmetry number or entropy of conformers, so values are for one bond. Changes of conformer and of hydrogen bonds, the moves of protons away from an intermediate's centre or within the reactants' and products' complexes, and a metal's uptake of water are all taken to be fast.", "barriers_and_rates": "The barrier is the largest rise in free energy along the path, from the separate reactants, their complex, or any intermediate that is reached before that rise's top. B3LYP-D4, with estimated thermal terms, judges which minima off the path are so reached. But where such a minimum seemed deep enough to raise the barrier, and its way in lay within about 30 kJ/mol of that top, ωB97M-V at 25 °C settles it for all methods. Every method's barrier is along the path that is lowest by ωB97M-V, which needn't be its own lowest. Rates are Eyring's, with no tunnelling or recrossing. The continuum is that of pure water at 25 °C at every temperature, which is a rough stand-in for a hot or concentrated bath, and its own entropy is counted in the energy. Bringing molecules together costs a gas's entropy here, so a barrier from the separate reactants probably grows too fast with temperature, by roughly 15 kJ/mol in 100 K, and these rates give no reliable activation energy."}, "known_errors": "These calculations missed their check against measurements, in every method. On 31 measured rates of molecules in water, ωB97M-V's barriers are 13 kJ/mol (17%) off on average, which is over a hundredfold in rate. It orders 49 of 53 clearly different pairs of molecules' rates rightly, but its differences are about as far off as the measured ones are large. Against 19 etch rates of Si, Ge and their compounds, each taken as one site's barrier, it's 27 kJ/mol (30%) off, and orders only 16 of 21 clear pairs rightly, so it doesn't predict selectivities. Its 22 activation energies are 30 kJ/mol (51%) too low on average. No molecule tested an oxidation, fluoride's attack on Si, or any bond of Si or Ge but Si–O, and nothing tested HfO₂, ZrO₂, a low-k film or any III–V compound but AlN. For bonds of Ge, ωB97M-V rightly makes SiGe slower than Si in TMAH, but with a barrier 40 kJ/mol (46%) too high. That of Ge in H₂O₂ is 57 (83%) too high, which wrongly makes it slower than Si there, though it really etches far faster. In our own tests, three new searches in place of the one, with an earlier and less thorough way of following them up, moved 102 barriers by 4 kJ/mol (6%) on average, 13 of them by over 10, and by at most 26. Converging and vibrating the structures again in a triple-zeta basis on every atom moved 21 smaller cases' barriers by 1.2 kJ/mol (1.4%) on average, and by at most 4. The forces leave out the grid's response. Adding it, on a finer grid, moved 34 structures' free energies by 0.3 kJ/mol on average (0.4% of a typical barrier), and by at most 3.", "separate_reactants": {"about": "The zero of every level is the cluster alone at 1 mol/L, and the etchant together with its waters at 1 mol/L, each in the continuum. That leaves out the coming together of HF₂⁻ and NH₄⁺ from a dilute bath, whose free energy is +11 kJ/mol by ωB97M-V at 1 mol/L, from three waters round each.", "cluster": {"centre": "Ge2", "centre's_charge": 0.27, "centre's_neighbours": [{"atoms": "Ge2–H6", "group": "H, which leaves", "length_ang": 1.543, "bond_order": 0.97, "charge": -0.09}, {"atoms": "Ge2–Ge1", "group": "GeH₃", "length_ang": 2.433, "bond_order": 1.0, "charge": 0.27, "angle_from_the_leaving_atom": 111}, {"atoms": "Ge2–H7", "group": "H", "length_ang": 1.543, "bond_order": 0.97, "charge": -0.09, "angle_from_the_leaving_atom": 108}, {"atoms": "Ge2–H8", "group": "H", "length_ang": 1.543, "bond_order": 0.97, "charge": -0.09, "angle_from_the_leaving_atom": 108}], "highest_filled_eV": -9.832, "lowest_empty_eV": 1.434}, "etchant_with_its_waters": {"molecules": "HF₂⁻ + NH₄⁺ + 3 H₂O", "highest_filled_eV": -11.541}}, "mechanism": "direct: no adduct of the new group was found to lie on the path", "lowest_path_found": [{"point": "the reactants' complex", "molecules": "Ge₂H₆ + HF₂⁻ + NH₄⁺ + 3 H₂O", "free_energy_at_25_C_kJ_per_mol": {"ωB97M-V": 22.4, "PBE0-D3(BJ)": 21.5, "r²SCAN-D4": 22.3, "LC-ωPBE-D3(BJ)": 20.5, "ωB97M-V in C-PCM": 37.1}, "energy_without_thermal_terms_by_ωB97M-V_kJ_per_mol": -24.8, "centre": "Ge2", "centre's_charge": 0.26, "centre's_neighbours": [{"atoms": "Ge2–H3", "group": "H, which leaves", "length_ang": 1.544, "bond_order": 0.97, "charge": -0.08}, {"atoms": "Ge2–Ge1", "group": "GeH₃", "length_ang": 2.433, "bond_order": 1.0, "charge": 0.26, "angle_from_the_leaving_atom": 110}, {"atoms": "Ge2–H13", "group": "H", "length_ang": 1.542, "bond_order": 0.97, "charge": -0.09, "angle_from_the_leaving_atom": 108}, {"atoms": "Ge2–H14", "group": "H", "length_ang": 1.538, "bond_order": 0.97, "charge": -0.09, "angle_from_the_leaving_atom": 108}]}, {"point": "saddle 1", "what": "Between the two ends of its descents, Ge2–F4 forms, Ge2–H3 breaks and H15 moves from F5 to H3.", "unstable_mode_per_cm": "568i", "that_mode_mostly_changes": ["F5–H15", "H3–H15", "Ge2–H3"], "free_energy_at_25_C_kJ_per_mol": {"ωB97M-V": 127.0, "PBE0-D3(BJ)": 123.6, "r²SCAN-D4": 114.5, "LC-ωPBE-D3(BJ)": 131.0, "ωB97M-V in C-PCM": 135.2}, "energy_without_thermal_terms_by_ωB97M-V_kJ_per_mol": 80.4, "centre": "Ge2", "centre's_charge": 0.54, "centre's_neighbours": [{"atoms": "Ge2–H3", "group": "H, which leaves", "length_ang": 1.82, "bond_order": 0.42, "charge": -0.23}, {"atoms": "Ge2–Ge1", "group": "GeH₃", "length_ang": 2.43, "bond_order": 0.97, "charge": 0.27, "angle_from_the_leaving_atom": 93}, {"atoms": "Ge2–F4", "group": "F", "length_ang": 2.042, "bond_order": 0.31, "charge": -0.68, "hydrogen_bonds_accepted": 1, "angle_from_the_leaving_atom": 177}, {"atoms": "Ge2–H13", "group": "H", "length_ang": 1.532, "bond_order": 0.94, "charge": -0.1, "angle_from_the_leaving_atom": 91}, {"atoms": "Ge2–H14", "group": "H", "length_ang": 1.537, "bond_order": 0.94, "charge": -0.09, "angle_from_the_leaving_atom": 87}], "other_changing_bonds": [{"atoms": "H3–H15", "length_ang": 1.005, "bond_order": 0.39}, {"atoms": "F5–H15", "length_ang": 1.157, "bond_order": 0.39}]}, {"point": "the products' complex", "molecules": "Ge₂H₅F₂⁻ + NH₄⁺ + H₂ + 3 H₂O", "free_energy_at_25_C_kJ_per_mol": {"ωB97M-V": 15.3, "PBE0-D3(BJ)": 31.3, "r²SCAN-D4": 18.1, "LC-ωPBE-D3(BJ)": 22.2, "ωB97M-V in C-PCM": 25.9}, "energy_without_thermal_terms_by_ωB97M-V_kJ_per_mol": -18.2, "centre": "Ge2", "centre's_charge": 0.74, "centre's_neighbours": [{"atoms": "Ge2–H3", "group": "H₂, which leaves", "length_ang": 5.341, "bond_order": 0, "charge": 0.0}, {"atoms": "Ge2–Ge1", "group": "GeH₃", "length_ang": 2.434, "bond_order": 0.97, "charge": 0.25}, {"atoms": "Ge2–F4", "group": "F", "length_ang": 2.067, "bond_order": 0.31, "charge": -0.64, "hydrogen_bonds_accepted": 2}, {"atoms": "Ge2–F5", "group": "F", "length_ang": 1.986, "bond_order": 0.37, "charge": -0.66, "hydrogen_bonds_accepted": 1}, {"atoms": "Ge2–H13", "group": "H", "length_ang": 1.534, "bond_order": 0.93, "charge": -0.11}, {"atoms": "Ge2–H14", "group": "H", "length_ang": 1.535, "bond_order": 0.94, "charge": -0.1}], "imaginary_modes_counted_as_real_per_cm": ["20i"]}], "barrier": {"at_25_C_kJ_per_mol": {"ωB97M-V": 127.0, "PBE0-D3(BJ)": 123.6, "r²SCAN-D4": 114.5, "LC-ωPBE-D3(BJ)": 131.0, "ωB97M-V in C-PCM": 135.2}, "range_over_the_methods_kJ_per_mol": 20.7, "that_range_as_percent_of_ωB97M-V's_barrier": 16, "by_ωB97M-V_it_runs": "from the separate reactants to saddle 1", "its_parts_by_ωB97M-V_kJ_per_mol": {"energy_in_a_vacuum": 76.4, "the_continuum": 4.0, "zero_point_energy": -1.8, "thermal_enthalpy": 1.8, "minus_T_times_entropy": 46.6}, "the_same_rise_by_the_structures'_B3LYP-D4_kJ_per_mol": 131.3}, "rates": [{"celsius": 25, "barrier_by_ωB97M-V_kJ_per_mol": 127.0, "log10_of_the_rate_per_second_with_1_mol_per_L_of_etchant_with_its_parts_together": {"ωB97M-V": -9.5, "PBE0-D3(BJ)": -8.9, "r²SCAN-D4": -7.3, "LC-ωPBE-D3(BJ)": -10.2, "ωB97M-V in C-PCM": -10.9}}, {"celsius": 80, "barrier_by_ωB97M-V_kJ_per_mol": 136.0, "log10_of_the_rate_per_second_with_1_mol_per_L_of_etchant_with_its_parts_together": {"ωB97M-V": -7.3, "PBE0-D3(BJ)": -6.7, "r²SCAN-D4": -5.4, "LC-ωPBE-D3(BJ)": -7.8, "ωB97M-V in C-PCM": -8.5}}], "net_reaction": {"about": "That bond's reaction with the neutral reagent, between separate molecules in the continuum with no explicit water, each at 1 mol/L but for water, which is pure. Against eight measured equilibria, ωB97M-V's net reactions are 28 kJ/mol (109%) too favourable for the four in which HF replaces a borate's OH, and 6 (47%) off on average for the rest. Against the NBS tables (Wagman et al., J. Phys. Chem. Ref. Data 11, Suppl. 2, 1982), ωB97M-V in SMD hydrates a lone HF 14 kJ/mol (43%) too weakly, and a water 4 kJ/mol (16%) too strongly, which by itself makes the side with HF too high.", "smiles": "F + [GeH3][GeH3] >> [F][GeH2][GeH3] + [H][H]", "free_energy_at_25_C_kJ_per_mol": {"ωB97M-V": -30.1, "PBE0-D3(BJ)": -21.7, "r²SCAN-D4": -34.0, "LC-ωPBE-D3(BJ)": -25.3, "CCSD(T)": -22.3, "ωB97M-V in C-PCM": -27.6}, "energy_without_thermal_terms_by_ωB97M-V_kJ_per_mol": -24.3}, "starts_in_the_search": 11206, "series": ["Ge–H, with H or GeH₃ on the centre, in which what changes is the number of GeH₃ groups on the centre", "Ge(GeH₃)–H, with H or OH on the centre, in which what changes is the number of OH groups on the centre", "Ge(GeH₃)–H, with H or F on the centre, in which what changes is the number of F groups on the centre", "GeH₂(GeH₃)–H with each etchant"], "structures_ang": {"the separate cluster": ["Ge -0.333 -0.964 0.664", "Ge 0.333 0.964 -0.664", "H 0.904 -1.778 1.098", "H -1.261 -1.890 -0.148", "H -1.086 -0.516 1.933", "H -0.903 1.782 -1.091", "H 1.267 1.886 0.146", "H 1.079 0.516 -1.937"], "the reactants' complex": ["Ge 2.406 -0.991 1.269", "Ge 0.254 -0.393 2.234", "H -0.077 -1.346 3.403", "F -2.475 0.576 -1.461", "F -2.667 -1.655 -0.906", "N 0.228 0.331 -1.971", "O -0.048 -2.430 -1.229", "O -1.748 2.374 0.383", "O 0.951 2.417 -0.174", "H 2.380 -2.455 0.780", "H 2.763 -0.091 0.070", "H 3.524 -0.859 2.324", "H 0.281 1.047 2.786", "H -0.873 -0.496 1.193", "H -0.996 -2.264 -1.032", "H -2.602 -0.622 -1.151", "H -0.799 0.509 -1.961", "H 0.604 0.459 -2.915", "H 0.675 1.007 -1.313", "H 0.339 -2.713 -0.387", "H 0.369 -0.653 -1.663", "H -1.880 1.969 1.254", "H -2.065 1.695 -0.261", "H 0.006 2.450 0.122", "H 1.451 2.135 0.607"], "saddle 1": ["Ge -2.037 0.946 1.224", "Ge 0.165 0.252 1.984", "H -0.307 -1.502 2.099", "F 0.742 2.210 1.933", "F -0.233 -2.729 0.320", "N 0.628 0.306 -1.975", "O 2.040 -2.019 -1.060", "O -1.662 -1.360 -1.577", "O 1.006 2.770 -0.616", "H -2.642 1.914 2.263", "H -1.917 1.691 -0.119", "H -2.994 -0.250 1.048", "H 1.300 -0.087 1.013", "H 0.493 0.187 3.484", "H -0.261 -2.059 1.263", "H 1.300 -0.420 -1.648", "H -0.325 -0.090 -1.835", "H 0.776 0.482 -2.973", "H 0.755 1.198 -1.443", "H 2.754 -1.879 -0.421", "H 1.281 -2.336 -0.523", "H -2.481 -1.041 -1.168", "H -1.226 -1.895 -0.878", "H 1.905 3.100 -0.760", "H 0.940 2.611 0.363"], "the products' complex": ["Ge 0.099 1.398 -1.091", "Ge 1.659 0.740 0.657", "H -3.595 0.646 -0.303", "F 0.225 1.003 2.122", "F 3.058 0.384 -0.706", "N -0.296 -2.474 -0.682", "O 2.246 -1.900 -1.772", "O -0.905 3.419 2.103", "O -1.452 -0.915 1.369", "H -0.199 0.203 -2.019", "H 0.739 2.513 -1.946", "H -1.235 1.921 -0.524", "H 1.770 -0.707 1.154", "H 2.529 1.795 1.355", "H -4.112 0.162 -0.022", "H -0.644 -1.836 0.076", "H -0.281 -3.437 -0.330", "H 0.664 -2.211 -1.012", "H -0.943 -2.427 -1.477", "H 2.889 -2.588 -1.545", "H 2.624 -1.062 -1.405", "H -1.238 3.505 1.197", "H -0.491 2.524 2.118", "H -0.884 -0.176 1.700", "H -2.228 -0.479 0.983"]}, "run_times": ["search by a learned potential (OrbMol-v2) plus a model of solvation (25 atoms): 723 s on 32 vCPUs (AMD EPYC).", "convergence of saddles, with the descents to their ends, by B3LYP-D4 in C-PCM water, in PySCF (25 atoms): 590 s on 8 vCPUs (AMD EPYC).", "relaxation of the lowest candidates by B3LYP-D4 in C-PCM water, in PySCF, 2 runs (25 atoms): 365 to 560 s each on 8 vCPUs (AMD EPYC).", "vibrations by B3LYP-D4 in C-PCM water, in PySCF, 4 runs (17 to 25 atoms): 161 to 722 s each on 16 vCPUs (AMD EPYC).", "search by a learned potential (OrbMol-v2) plus a model of solvation, 4 runs (2 to 8 atoms): 11 to 151 s each on 4 vCPUs (AMD EPYC).", "relaxation of the lowest candidates by B3LYP-D4 in C-PCM water, in PySCF, 5 runs (2 to 17 atoms): 12 to 150 s each on 4 vCPUs (AMD EPYC).", "vibrations by B3LYP-D4 in C-PCM water, in PySCF, 4 runs (2 to 8 atoms): 4 to 75 s each on 4 vCPUs (AMD EPYC).", "search by a learned potential (OrbMol-v2) plus a model of solvation (17 atoms): 483 s on 16 vCPUs (AMD EPYC).", "def2-TZVPD single points in PySCF, in four functionals in SMD water, and in ωB97M-V also in C-PCM and a vacuum, 8 runs (2 to 25 atoms): 5 to 733 s each on 4 vCPUs (AMD EPYC)."]}